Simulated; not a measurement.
{"formula": "Fe7Zn", "space_group": "I4/mmm", "property": "orbital make-up of the electronic states", "method": {"name": "r²SCAN, with Löwdin's projections of the states", "program": "our DFT code", "known_error": "In our tests on 61 crystals, our DFT code and VASP agreed within 0.05 eV on a centre and 1 point on a share nine times in ten, but another choice of orbitals often changes a share by 10 to 60% of itself, and typically moves a centre by 0.1 eV, or by 0.3 for an early metal's d and 0.7 for a metal's p."}, "notes": ["Our DFT code projects the states on free atoms' orbitals, made orthogonal by Löwdin's method, and our own script averages over energy, so counts and shares are approximate.", "A shell's centre is the mean energy of the middle 80% of its filled states, over all its element's atoms, and its marks are the means around their 10% and 90% points. Its count includes its share of the bonds, so a formally empty shell has one too.", "In our tests against measurement (in arXiv:1505.05245 and arXiv:2007.11150), r²SCAN put the d states of Zn and Cd 1.6 to 3.2 eV too high.", "Energies are from the Fermi level, and states are counted down to −12 eV, or −17 for Zn 3d. A shell may have gaps between its marks, so its centre is a mean and needn't be a level. Weight in a distant band can pull a mark far out, and the centre too.", "Densities of states are of both spins, and are converged to about 5%, except beside narrow peaks and in dips. Those at the Fermi level are averaged over about 0.1 eV, so beside a steep edge they take in its tail.", "The rest of the states lies in shells that aren't named, such as most elements' outer s, or in no orbital, as between the atoms. Most metals' empty p shells aren't projected on, so their neighbours' counts and shares take in part of that weight.", "The remaining notes are on the crystal's structure and ground state.", "r²SCAN puts the magnetic metals Cr, Fe and Co too low in energy beside many of their compounds, so one that has been made can seem unstable, most of all where that element is among its competing phases.", "r²SCAN can give a metal moments that are too large, or that the real one lacks, and can choose the wrong order."], "structure": {"cell": {"a": 4.057, "c": 11.558}, "sites": [["Fe", "2a", 0, 0, 0], ["Fe", "4e", 0, 0, 0.2491], ["Fe", "8g", 0, 0.5, 0.1269], ["Zn", "2b", 0, 0, 0.5]], "relaxed_in": "r²SCAN", "starting_structure": "a calculated one from the Alexandria database"}, "values": {"filled_shells": {"Fe 3d": {"electrons_per_atom": 6.8, "centre_eV": -2.4, "lower_mark_eV": -4.4, "upper_mark_eV": -0.8}, "Zn 3d": {"electrons_per_atom": 9.9, "centre_eV": -7.39, "lower_mark_eV": -7.5, "upper_mark_eV": -6.9}}, "states_at_the_fermi_level_per_eV_per_atom": 0.64, "mean_states_per_eV_per_atom_in_ranges_from_the_fermi_level": {"−1.5 to 0 eV": 1.26, "−0.3 to 0 eV": 0.7, "0 to 0.3 eV": 0.56, "0 to 1.5 eV": 0.51}, "shares_at_the_fermi_level_percent": {"Fe 3d": 84, "the rest": 15}, "states_at_the_fermi_level_per_eV_per_atom_of_its_element": {"Fe 3d": 0.61, "Zn 3d": 0.022}}, "ground_state": {"method": "r²SCAN", "program": "our DFT code", "energy_above_hull_meV_per_atom": 18, "magnetic_order": "ferromagnetic"}, "notes_on_the_results": {"notes": ["Within 1.5 eV of the Fermi level the density of states, per eV and atom and averaged over about 0.1 eV, is highest (1.83) at −1.25 eV. Within 1.5 eV of the Fermi level it is lowest (0.30) at +0.35 eV."]}, "run_times": {"this_property": ["Our DFT code, r²SCAN single point with density of states (8 atoms, 9×9×9 k-mesh, 17×17×17 k-mesh for the density of states, spin-polarised): 38 s on 16 vCPUs (AMD EPYC)."]}}